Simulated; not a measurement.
{"formula": "LaIr3Ge2", "space_group": "P6/mmm", "property": "shifts of the vibrations at Γ with pressure", "method": {"name": "harmonic modes at Γ, from force constants by perturbation theory in r²SCAN, in cells with 2% less and more volume, with the shape and atoms relaxed", "program": "The DFT code, with our own scripts for the modes and their slopes", "known_error": "In our only test on a metal, Sb, the slope was nearly twice the measured one, while in 14 insulators without moments, half of 62 measured slopes, all under 10 cm⁻¹ per GPa, were met within 0.4."}, "notes": ["A Grüneisen parameter is −d ln ν/d ln V, and a slope is that times the frequency over the bulk modulus, both at zero pressure and 0 K.", "Under 50 cm⁻¹ neither a Grüneisen parameter nor a slope counts as a value, since a small error in the forces can change them much.", "In our tests, two codes' Grüneisen parameters differed by up to 0.15 for lines above 170 cm⁻¹, and mostly by up to 0.4 for those from 90 to 150, and none under 90 was compared. For a line near 90 cm⁻¹ that pressure softens fast, they were −5.9 and −4.4.", "In our tests on 20 non-magnetic metals in r²SCAN, 1.5 times the k-points along each axis changed the highest line's Grüneisen parameter by 3% or less in 18, and by 10 and 14% in the other two.", "The k-points can move a metal's low modes far: in our tests a denser mesh raised one by half in one metal, and made a large imaginary one real in another.", "The values leave out spin–orbit coupling."], "caution": "Some of these results are doubtful; see the notes after them.", "structure": {"cell": {"a": 5.685, "c": 3.794}, "sites": [["La", "1a", 0, 0, 0], ["Ir", "3g", 0.5, 0, 0.5], ["Ge", "2c", "1/3", "2/3", 0]], "relaxed_in": "r²SCAN", "starting_structure": "a calculated one from the Materials Project"}, "values": {"highest_mode_slope_cm-1_per_GPa": 2.8, "highest_mode_gruneisen_parameter": 2.05, "least_gruneisen_parameter_of_modes_from_50_cm-1": -0.1, "modes": [{"frequency_cm-1": 47, "symmetry": "A2u", "allowed_in": "infrared", "gruneisen_parameter": null, "slope_cm-1_per_GPa": null, "kinetic_energy_and_motion": "La 84%"}, {"frequency_cm-1": 72, "symmetry": "B1u", "allowed_in": "neither Raman nor infrared", "gruneisen_parameter": -0.1, "slope_cm-1_per_GPa": 0.0, "kinetic_energy_and_motion": "Ir 100%"}, {"frequency_cm-1": 83, "symmetry": "E2u", "allowed_in": "neither Raman nor infrared", "gruneisen_parameter": 4.1, "slope_cm-1_per_GPa": 1.8, "kinetic_energy_and_motion": "Ir 100%"}, {"frequency_cm-1": 84, "symmetry": "E1u", "allowed_in": "infrared", "gruneisen_parameter": 3.8, "slope_cm-1_per_GPa": 1.7, "kinetic_energy_and_motion": "La 49%, Ir 39%"}, {"frequency_cm-1": 138, "symmetry": "E1u", "allowed_in": "infrared", "gruneisen_parameter": 1.7, "slope_cm-1_per_GPa": 1.2, "kinetic_energy_and_motion": "Ir 55%, La 29%, Ge 16%"}, {"frequency_cm-1": 196, "symmetry": "B2u", "allowed_in": "neither Raman nor infrared", "gruneisen_parameter": 2.66, "slope_cm-1_per_GPa": 2.7, "kinetic_energy_and_motion": "Ir 100%"}, {"frequency_cm-1": 201, "symmetry": "E1u", "allowed_in": "infrared", "gruneisen_parameter": 2.29, "slope_cm-1_per_GPa": 2.4, "kinetic_energy_and_motion": "Ge 55%, Ir 39%; stretches Ir–Ge"}, {"frequency_cm-1": 218, "symmetry": "E2g", "allowed_in": "Raman", "gruneisen_parameter": 1.23, "slope_cm-1_per_GPa": 1.4, "kinetic_energy_and_motion": "Ge 100%"}, {"frequency_cm-1": 260, "symmetry": "A2u", "allowed_in": "infrared", "gruneisen_parameter": 2.61, "slope_cm-1_per_GPa": 3.5, "kinetic_energy_and_motion": "Ge 78%, Ir 22%; stretches Ir–Ge"}, {"frequency_cm-1": 266, "symmetry": "B1g", "allowed_in": "neither Raman nor infrared", "gruneisen_parameter": 2.05, "slope_cm-1_per_GPa": 2.8, "kinetic_energy_and_motion": "Ge 100%; stretches Ir–Ge"}], "bulk_modulus_GPa": 192, "percent_change_of_axes_for_1_percent_of_volume": {"a": 0.38, "c": 0.24}}, "ground_state": {"method": "r²SCAN", "program": "dft", "energy_above_hull_meV_per_atom": 9, "magnetic_order": "none"}, "notes_on_the_results": {"notes": ["If it's really a metal, free electrons largely hide the infrared lines.", "Its harmonic spectrum, by frozen waves, has a mode of 22i cm⁻¹ at L, so the crystal may distort at 0 K, and all of this is for the undistorted structure."]}, "run_times": {"this_property": ["r²SCAN relaxation in a fixed cell, 5 runs (6 atoms, 1,053 k-points, 1 step): 7 to 8 s each on 16 vCPUs (AMD EPYC), summing to 37 s.", "r²SCAN DFPT Γ-point phonons with their ground state, 3 runs (6 atoms, 1,053 k-points): 5.7 to 6.0 min each on 16 vCPUs (AMD EPYC), summing to 17 min.", "Together these used 4.8 vCPU-hours."]}}